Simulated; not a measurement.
{"formula": "Zn4MnSe4S", "space_group": "Imm2", "property": "band gap and magnetic moments under pressure", "method": {"name": "r²SCAN, from cells of slightly less and more volume with the shape and atoms relaxed, at 0 K", "program": "dft", "known_error": "In our tests of r²SCAN on nine mostly stiff crystals without moments, the gap's dE/d ln V was on average 1.0 eV from the measured one and its dE/dP 7 meV per GPa, though a soft crystal's error per GPa can be many times that, and those tests say nothing of a magnet's slopes."}, "notes": ["The remaining notes are on the crystal's structure and ground state.", "r²SCAN can choose the wrong magnetic order, or give one to a crystal that really has none."], "caution": "The crystal's structure or ground state is in some doubt; see the notes after the results.", "values": {"gap_slope_with_pressure_meV_per_GPa": 58.3, "gap_slope_with_log_volume_eV": -3.77, "least_direct_gap_slope_with_log_volume_eV": -3.77, "log_moment_slope_with_log_volume": 0.13, "hydrostatic_bulk_modulus_GPa": 64.6}, "structure": {"cell": {"a": 3.992, "b": 19.918, "c": 5.66}, "sites": [["Zn", "4d", 0, 0.2011, 0], ["Zn", "4d", 0, 0.4024, 0.0028], ["Mn", "2a", 0, 0, 0.0317], ["Se", "4d", 0, 0.1, 0.7536], ["Se", "4d", 0, 0.3017, 0.7516], ["S", "2b", 0, 0.5, 0.7696]], "relaxed_in": "r²SCAN", "starting_structure": "a calculated one, made by putting other elements into a structure from the Materials Project or the Crystallography Open Database and relaxing it with the learned potential PET-OMat"}, "ground_state": {"method": "r²SCAN", "program": "dft", "energy_above_hull_meV_per_atom": 13, "band_gap_eV": 2.07, "magnetic_order": "antiferromagnetic"}, "notes_on_the_results": {"notes": ["With 2% less and more volume (steps of 0.02 in ln V), and the shape and atoms relaxed, in the same magnetic order, the pressure changes by +1.35 and −1.24 GPa, which is a bulk modulus of 64.6 GPa. Each 1% of volume changes a by 0.34%, b by 0.34% and c by 0.32%.", "The r²SCAN gap changes by +76 meV when squeezed and by −75 meV when stretched, so dE/d ln V is −3.77 eV and dE/dP is 58.3 meV per GPa.", "The gap stays direct, so the least direct gap has nearly the same slope.", "The integral of the spin density's size, which is 0.48 μB per atom, changes by −0.27% when squeezed and by +0.25% when stretched, so d ln m/d ln V is 0.13.", "The remaining notes are on the crystal's structure and ground state.", "Without a U, the gap in r²SCAN of a compound with moments on an open d shell can be several times too narrow."]}, "run_times": {"this_property": ["r²SCAN relaxation in a fixed cell, 7 runs (20 atoms, 100 k-points, spin-polarised): from 40 s (1 step) to 1.7 min (4 steps) on 16 vCPUs (AMD EPYC), summing to 8.6 min.", "r²SCAN single point with band energies, 3 runs (20 atoms, 100 k-points, bands at 31 k-points, spin-polarised): 50 to 68 s each on 16 vCPUs (AMD EPYC), summing to 2.9 min.", "Together these used 3.1 vCPU-hours."]}}